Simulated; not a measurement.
{"formula": "SrNiO3", "space_group": "Pm-3m", "property": "plasma frequency and Fermi velocity", "method": {"name": "r²SCAN+U (U = 2.4 eV on Ni)", "program": "The DFT code and BoltzTraP2 26.3.1", "known_error": "In our tests on 28 metals, its plasma frequencies missed the measured ones by 13% in the median and were mostly too high, most of all in the magnets Fe and FeSn, at 1.7 and 2.6 times the measured."}, "notes": ["BoltzTraP2 interpolated the bands from 819 irreducible k-points. The sums over the Fermi surface are at 300 K, without spin–orbit coupling. The plasma frequency is Drude's, unscreened. All electrons are taken to have one mean free path λ, which isn't calculated. Correlations that make electrons heavier are left out.", "These figures depend on the U, and this method can leave a real Mott insulator metallic.", "These are the figures of the magnetic order that is given, and can change much with that order.", "The remaining notes are on the crystal's structure and ground state.", "r²SCAN+U can choose the wrong magnetic order, or give one to a crystal that really has none."], "caution": "The crystal's structure or ground state is in some doubt; see the notes after the results.", "structure": {"cell": {"a": 3.832}, "sites": [["Sr", "1a", 0, 0, 0], ["Ni", "1b", 0.5, 0.5, 0.5], ["O", "3c", 0, 0.5, 0.5]], "relaxed_in": "r²SCAN+U (U = 2.4 eV on Ni)", "starting_structure": "a calculated one from the Materials Project"}, "values": {"plasma_frequency_eV": 3.59, "rms_fermi_velocity_1e5_m_per_s": 3.38, "resistivity_times_mean_free_path_1e-16_ohm_m2": 14.7, "spin_polarisation_of_current_percent": 100}, "ground_state": {"method": "r²SCAN+U", "program": "dft", "energy_above_hull_meV_per_atom": 147, "magnetic_order": "ferrimagnetic"}, "notes_on_the_results": {"notes": ["The mean plasma frequency is 3.59 eV for the spin of the positive moments and 0.00 eV for the spin of the negative moments, which add in squares. In these sums the two spins have 0.49 and 0.00 states per eV and atom. With one relaxation time, the current's spin polarisation is 100%, in favour of the spin of the positive moments.", "The remaining notes are on the crystal's structure and ground state.", "The crystal lies 147 meV per atom above another structure of this formula, one from our own calculations in space group Pnma.", "The crystal comes out as a metal with its U, which suits insulators: a U favours moments, and an order of charges or orbitals that would open a gap can be missed."]}, "run_times": {"this_property": ["r²SCAN+U single point with band energies, 6 runs (5 atoms, 1,458 k-points, spin-polarised): from 11 s (bands at 60 k-points) to 30 s (bands at 320 k-points) on 4 vCPUs (AMD EPYC), summing to 2.2 min.", "r²SCAN+U single point with band energies (5 atoms, 1,458 k-points, bands at 819 k-points, spin-polarised): 12 s on 16 vCPUs (AMD EPYC).", "BoltzTraP2, band interpolation and Boltzmann transport, 4 runs (5 atoms, 8 bands): from 10 s (60 irreducible k-points) to 24 s (819 irreducible k-points) on 4 vCPUs (AMD EPYC), summing to 65 s.", "Together these used 16 vCPU-minutes."]}}